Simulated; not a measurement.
{"material": "amorphous Zr₅₁Al₂₈Si₂₁", "family": "amorphous metals", "design": {"base": "Zr", "second": "Al", "second_percent": 28, "third": "Si", "third_percent": 21, "fourth": null, "fourth_percent": 0}, "nominal_atomic_percent": {"Al": 28.0, "Si": 21.0, "Zr": 51.0}, "method": "The learned potential PET-MAD-S 1.6 cooled 6 melts of about 100 atoms (starting temperature 2400 to 2800 K) at 26 to 31 K/ps, with its pressure corrected to DFT's, to 45% of their starting temperature, and then to 300 K in a few ps. r²SCAN then relaxed each glass's atoms and volume at 0 K. So fast a quench leaves more disorder than a real glass has, and the composition may really crystallise or unmix. VASP then calculated the cells in r²SCAN at one k-point, without spin. A cell counts as relaxed if no force is over 0.15 eV/Å. A learned potential proposes how the ions follow a strain, and directions in which it slides are pinned. That can leave one cell's modulus a fifth too high. The moduli are Voigt's averages, an upper bound. Neighbours are counted within the mean of their solid-angle shells, and their means are over the atoms. The mean bond length averages each kind of bond's median. In the list of neighbours alone, the pairs of Zr with any metal are instead counted up to the first minimum in each pair's radial distribution function, pooled over our metallic glasses: 3.84 Å for Al–Zr and 4.18 Å for Zr–Zr. Those minima are broad, and cutoffs that were 0.1 Å shorter would lower the count around Zr by 2%. The longest of those pairs needn't touch. The solid-angle shells leave out a large atom's furthest neighbours, so the mean coordination number is under this list's average of 12.8, and the mean bond length is shorter than it would be over this list's pairs. Counts up to those minima weren't in the check against measurements. The formation energy is from the elements' crystals and molecules, whose runs had their own cutoff and k-meshes, with no correction.", "check_against_measurements": {"summary": "Against measurements on amorphous metals, this method's mean error, and its root-mean-square error in a change, were: density 3% high and 9% (31 cases); Young's modulus 9% low and 17% (58 cases, and 2 with no value). Over amorphous materials of all sorts, they were 1% high and 2% for 50 bond lengths, and 1% high and 13% for 53 coordination numbers. No formation energy or thermal conductivity was compared. Magnetisations were compared almost only for alloys rich in Fe, Co and Ni. The spins start parallel, so a dilute alloy can keep a moment here and really be no ferromagnet, as Co₄₅Y₅₅ did, with 0.12 T.", "properties": {"density": {"bar": "missed, with an error in a change of 9%, against a bar of 5.5% and 80% for predicting no change", "least_change_taken_as_resolved": "10%"}, "Young's modulus": {"bar": "missed, with an error in a change of 17% (20% among films), against a bar of 11% and 81% for predicting no change", "least_change_taken_as_resolved": "22%"}}}, "caution": "Some of these results are doubtful; see the notes after them.", "density_g_per_cm3": {"mean": 5.178, "standard_error": 0.006, "cells": 6}, "youngs_modulus_gpa": null, "mean_coordination": {"mean": 11.693, "standard_error": 0.031, "cells": 6}, "mean_bond_length_angstrom": {"mean": 2.998, "standard_error": 0.006, "cells": 6}, "formation_energy_ev_per_atom": {"mean": -0.489, "standard_error": 0.004, "cells": 6}, "reuss_lower_bound_on_youngs_modulus_gpa": null, "neighbours": {"Al": {"Al": {"number": 2.56, "median_distance_angstrom": 2.788}, "Si": {"number": 1.321, "median_distance_angstrom": 2.706}, "Zr": {"number": 7.101, "median_distance_angstrom": 2.967}}, "Si": {"Al": {"number": 1.762, "median_distance_angstrom": 2.706}, "Si": {"number": 0.746, "median_distance_angstrom": 2.943}, "Zr": {"number": 7.206, "median_distance_angstrom": 2.812}}, "Zr": {"Al": {"number": 3.899, "median_distance_angstrom": 2.967}, "Si": {"number": 2.967, "median_distance_angstrom": 2.812}, "Zr": {"number": 8.163, "median_distance_angstrom": 3.439}}}, "notes_on_the_results": {"why_null": "Values of youngs_modulus_gpa and reuss_lower_bound_on_youngs_modulus_gpa that aren't known to be sound are left out.", "remarks": ["For Si–Si, over half of the pairs counted lie more than 0.4 Å beyond the sum of their covalent radii, so the figures may take in near contacts as well as bonds."]}, "run_times": ["melt and quench on the learned potential PET-MAD-S 1.6 (with VASP's single points, to correct its pressure), 6 runs (100 atoms): 5,892 to 6,411 s each on 4 vCPUs (AMD EPYC).", "r²SCAN relaxation in VASP, 6 runs (100 atoms): 815 to 1,305 s each on 16 vCPUs (AMD EPYC, Intel Xeon).", "r²SCAN elastic constants in VASP, 6 runs (100 atoms): 576 to 1,995 s each on 16 vCPUs (AMD EPYC, Intel Xeon)."]}